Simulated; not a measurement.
{"formula": "Y7Rh3", "space_group": "P6_3mc", "property": "magnetic ground state among collinear orders", "method": {"name": "r²SCAN", "program": "dft", "known_error": "On metals with no moment on V to Ni or in an f shell in our tests, it told rightly whether a magnet has a net moment or is an antiferromagnet in 4 of 7, gave moments to 7 of 18 that have no magnetic order, and made weak magnets' moments several times too large. Its competing phases and elements may have used one too. Put on one zero, their energies agreed within 0.13 meV per atom in nine of ten, but about one magnetic run in fifty ended in another state."}, "notes": ["The moments are spins alone, and a site's is that within a sphere whose radius is about 0.4 of its atom's shortest bond.", "A label such as Y1 counts that element's sites, in the structure's order.", "The polarisation is averaged over about 0.1 eV.", "A real form can lie above another if it is made at high pressure or temperature. DFT can also misrank two forms, as r²SCAN puts rutile above anatase, and hcp Co above bcc."], "caution": "Some of these results are doubtful; see the notes after them.", "values": {"magnetic_order": "ferromagnetic", "kind_of_order_is_decided_in_this_method": true, "net_moment_μB_per_formula_unit": 0.31, "magnetisation_T": 0.014, "site_moments_μB": {"Y1": 0.07}, "spin_polarisation_at_fermi_level_percent": 8, "list_of_orders": [{"order": "parallel spins", "energy_meV_per_magnetic_atom": 0}, {"order": "no moments", "energy_meV_per_magnetic_atom": 15.5}]}, "structure": {"cell": {"a": 9.823, "c": 6.229}, "sites": [["Y", "2b", "1/3", "2/3", 0], ["Y", "6c", 0.1246, 0.8754, 0.2037], ["Y", "6c", 0.4582, 0.5418, 0.5208], ["Rh", "6c", 0.1892, 0.8108, 0.7798]], "relaxed_in": "r²SCAN", "starting_structure": "a calculated one from the Materials Project"}, "ground_state": {"method": "r²SCAN", "program": "dft", "energy_above_hull_meV_per_atom": 6}, "notes_on_the_results": {"notes": ["By their coarse meshes of k-points, the list's energies can be several meV off.", "The crystal lies 6 meV per atom above another structure of this formula, one built by analogy with a form of Pr₇Ru₃, in space group Pnma.", "DFT often gives a metal weak moments that the real one lacks, so this one's may not be real.", "This is the lowest state found from seven collinear starts. The list's distances and energies, per magnetic atom, are from rougher runs with fewer k-points, on the structure relaxed from parallel spins. With the full k-points, and relaxed only where that promised a gain, the best other state lies 16.3 meV per magnetic atom higher. Most of the moment lies outside the spheres of the atoms that count as magnetic, so these energies aren't couplings between those atoms' spins. The atoms that count as magnetic here are 1/7 of the Y."]}}